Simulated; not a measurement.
{"fragment": "CH3CHC", "formula": "C3H4", "face": "ε-TaN(10-11)", "about": "Part of a network of reactions for the thermal atomic layer deposition of TaN on itself. The slab was cut from the crystal at rev-vdW-DF2's lattice (a = 5.210, c = 2.913 Å), and is 9.2 Å thick, with its lowest 58% of atoms held and N outermost. In rev-vdW-DF2 it had the lowest surface energy of 12 endings with the film's own formula, of 4 low-index faces that aren't polar, each in its smallest cell. In rev-vdW-DF2's tests of this slab with Cl, CO and an adatom, a finer k-mesh than the energies' moved an energy of adsorption by up to 0.02 eV (0.7%), a wider cell (where the site was the same) by 0.006 eV (0.3%), and more held layers by 0.03 eV (1.1%), where the percentages are of those energies' mean size. Vibrations are taken on a rigid slab, so by the reduced mass the stretch of a bond to one of its N, other than H's, can be a quarter or more too low. The film is taken to be this form of the crystal, though it may grow in another, or be amorphous.", "method": "Plane-wave PAW DFT. rev-vdW-DF2 made the structures and vibrations, from starts that learned potentials proposed, and r²SCAN+rVV10, optB88-vdW and RPBE are single points on those structures. optB88-vdW is close kin to rev-vdW-DF2, so their agreement shows little, and RPBE has no dispersion, so it binds large fragments too weakly. A star marks what is adsorbed. Each fragment is alone in its cell on a clean face, where a film that grows is crowded and rough. Energies are electronic, with no zero-point energy unless they say so. The slab is Ta48N48, with its lowest 56 atoms held, in a cell of 1.12 nm² by 25 Å, with a dipole correction. Its k-mesh is 2×2 shifted for structures and 3×3 shifted for energies, which are extrapolated from a Gaussian smearing of 0.2 eV. Each energy had a search for lower electronic states. rev-vdW-DF2's also tested for a magnet, and the other methods have spin only where it found one. Free molecules and solids were relaxed in rev-vdW-DF2 too, in cells and meshes of their own, and each method has one cutoff for them and the slab. Atoms count as bonded within 1.22 times the sum of their covalent radii plus 0.1 Å, and hollows of different stacking aren't told apart. Wavenumbers are with the slab held still, so by the reduced mass the stretch of a bond to one of its atoms is too low, by up to about half where that atom is much the lighter.", "search": "The learned potential PET-MAD relaxed 112 starts, which were made by docking it at random sites. It then tried 64 changes to the lowest. Another learned potential relaxed 144 more starts. DFT relaxed 5 of the proposed structures.", "known_errors": ["Against 9 binding energies of H, O and small molecules on Ru, Rh and Ir, derived from measurements, the mean absolute error was 0.33 eV (29% of the mean size) in rev-vdW-DF2, 0.49 (43%) in r²SCAN+rVV10, 0.33 (29%) in optB88-vdW and 0.29 (25%) in RPBE. In rev-vdW-DF2, all of them were too strong. RPBE's error is mostly that of NH₃ and two alkanes, which it binds too weakly or not at all. In rev-vdW-DF2, 7 differences between them of over 0.2 eV (0.61 on average) were 25% off, and 100% had the right sign. So rev-vdW-DF2 missed our pass mark (0.2 eV and 25%, with differences under 50% off and 85% right in sign). Trends between faces are barely tested. No measured case had a halogen, a precursor or a large ligand, or was on Mo or a compound.", "A random 75 early fragments were searched again, about three times as hard and from another seed. In rev-vdW-DF2 that found a state over 0.1 eV lower (3% of a mean formation energy) in 6 of them, by at most 0.8 eV. The larger ones among them had had about 50 to 65 starts on PET-MAD, where later ones have 112."], "formation_energy_eV": {"reaction": "3 CH4(g) → CH3CHC* + 4 H2(g)", "rev-vdW-DF2": 1.82, "r²SCAN+rVV10": 2.09, "optB88-vdW": 1.74, "RPBE": 2.7, "range": "0.96 eV, 46% of their mean size (0.35 eV without RPBE)", "signs": "agree"}, "in_rev-vdW-DF2": {"bonded": "C to 3 Ta; C to 1 Ta", "bonds_to_the_slab_Å": {"C1–Ta(s)": [2.15, 2.26, 2.39], "C2–Ta(s)": [2.58]}, "own_bonds_Å": {"C1–C2": 1.39, "C2–H3": 1.1, "C2–C4": 1.5, "C4–H5": 1.1, "C4–H6": 1.1, "C4–H7": 1.1}, "bader_charge_e": -1.07, "bader_charges_e": {"C1": -0.98, "C2": -0.14, "H3": 0.02, "C4": 0.03, "H5": -0.01, "H6": 0.01, "H7": 0.01}, "work_function_eV": {"clean": 4.28, "with_it": 4.18}, "d_band_centre_of_the_bonded_atoms_when_clean_eV": 0.94, "largest_move_of_a_slab_atom_Å": 0.17, "wavenumbers_cm-1": "72 101 170 214 262 283 523 593 766 895 997 1054 1224 1347 1391 1414 1441 2912 2954 2970 3006", "poses_and_their_eV_above_it_on_the_structures_mesh": [["C to 3 Ta; C to 1 Ta", 0.0], ["C to 3 Ta; C to 2 Ta; C to 1 Ta; H to 1 Ta", 0.06], ["C to 3 Ta; C to 1 Ta", 0.34]], "structure_Å": "C1 0.00 0.00 0.50; C2 0.17 0.60 1.74; H3 -0.73 0.87 2.32; C4 1.46 0.61 2.53; H5 2.33 0.44 1.88; H6 1.45 -0.20 3.28; H7 1.60 1.56 3.07; Ta(s) 1.55 -0.67 -1.19; Ta(s) -1.76 -0.62 -0.77; Ta(s) 0.27 1.89 -0.49"}, "run_times": ["a search for a fragment's poses with the learned potential PET-MAD (103 atoms): 775 s on 16 vCPUs (Intel Xeon).", "relaxations with a learned potential, and not DFT (103 atoms): 20 s on one shared H100.", "rev-vdW-DF2 relaxation of a slab, 6 runs (96 to 103 atoms): 72 to 1,027 s each on 16 vCPUs (AMD EPYC, Intel Xeon).", "rev-vdW-DF2 single point on a slab, with a search for lower electronic states, 3 runs (96 to 103 atoms): 51 to 1,028 s each on 16 vCPUs (Intel Xeon).", "r²SCAN+rVV10 single point on a slab, with a search for lower electronic states, 2 runs (96 to 103 atoms): 318 to 514 s each on 16 vCPUs (AMD EPYC, Intel Xeon).", "optB88-vdW single point on a slab, with a search for lower electronic states, 2 runs (96 to 103 atoms): 78 to 119 s each on 16 vCPUs (AMD EPYC).", "RPBE single point on a slab, with a search for lower electronic states, 2 runs (96 to 103 atoms): 153 to 342 s each on 16 vCPUs (Intel Xeon).", "rev-vdW-DF2 force constants of an adsorbate by finite differences in the DFT code, 2 runs (103 atoms): 516 to 1,034 s each on 16 vCPUs (AMD EPYC, Intel Xeon)."]}